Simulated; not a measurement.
{"formula": "SrZn2F7", "space_group": "Cmmm", "property": "electric field gradients and quadrupole couplings", "method": {"name": "r²SCAN", "program": "dft", "known_error": "In our tests on 74 crystals, none a known magnet or with a U, 83 quadrupole couplings lay typically 10% from the measured ones, but small ones can be far off, and in four salts with nearly degenerate d orbitals Fe's Mössbauer splittings were mostly 1.6 to 3 times too large."}, "notes": ["The gradients are for atoms at rest. Vzz is the tensor's principal value of largest size. A coupling is the size of eQVzz/h, for the isotope's tabulated quadrupole moment Q (Stone, IAEA, INDC(NDS)-0833, 2021). A site's number counts its element's sites in the structure's order.", "The gradients are those of the magnetic state, whose order, uneven filling of the orbitals or slight distortion can give a site a gradient or an asymmetry that the structure's symmetry forbids. Where it makes a site's atoms differ, the largest is given. An NQR line leaves out the hyperfine field of that order, which would split it.", "The remaining notes are on the crystal's structure and ground state.", "r²SCAN can give a metal moments that are too large, or that the real one lacks, and can choose the wrong order."], "caution": "Some of these results are doubtful; see the notes after them.", "values": {"sites": {"Sr1": {"Vzz_1e21_V_per_m2": -7.36, "asymmetry": 0.36, "isotope": "87Sr", "quadrupole_coupling_size_MHz": 54.3, "highest_NQR_line_MHz": 8.95}, "Sr2": {"Vzz_1e21_V_per_m2": 6.73, "asymmetry": 0.15, "isotope": "87Sr", "quadrupole_coupling_size_MHz": 49.7, "highest_NQR_line_MHz": 8.26}, "Zn": {"Vzz_1e21_V_per_m2": 0.68, "asymmetry": 0.33, "Vzz_axis": "at 63° to its shortest bond (to F)", "isotope": "67Zn", "quadrupole_coupling_size_MHz": 2.01, "highest_NQR_line_MHz": 0.589}, "F1": {"Vzz_1e21_V_per_m2": 16.6, "asymmetry": 0.15}, "F2": {"Vzz_1e21_V_per_m2": 14.5, "asymmetry": 0.22}, "F3": {"Vzz_1e21_V_per_m2": 18.5, "asymmetry": 0.12}, "F4": {"Vzz_1e21_V_per_m2": 6.39, "asymmetry": 0.38}}}, "structure": {"cell": {"a": 6.428, "b": 10.079, "c": 7.584}, "sites": [["Sr", "2a", 0, 0, 0], ["Sr", "2d", 0, 0, 0.5], ["Zn", "8n", 0, 0.3119, 0.2524], ["F", "4i", 0, 0.3233, 0], ["F", "4j", 0, 0.2654, 0.5], ["F", "4l", 0, 0.5, 0.3178], ["F", "16r", 0.185, 0.1347, 0.2397]], "relaxed_in": "r²SCAN", "starting_structure": "a calculated one from the Alexandria database"}, "ground_state": {"method": "r²SCAN", "program": "dft", "energy_above_hull_meV_per_atom": 82, "magnetic_order": "ferromagnetic"}, "notes_on_the_results": {"notes": ["At Zn, a coarser mesh of k-points changes the gradient by 10%.", "At Sr1, Sr2, F1, F2, F3 and F4, a coarser mesh of k-points may change the gradient by up to a quarter, or by 0.04 × 10²¹ V/m² where it is small.", "The remaining notes are on the crystal's structure and ground state.", "The crystal's relaxation began in space group Cmmm with 10 atoms in the primitive cell, and didn't keep that symmetry.", "The ground state's Fermi level lies about 0.4 eV below a gap of about 5.6 eV, with 2 holes between them for every 20 atoms. The crystal's carriers and moments are those of holes in its anions' p bands. A functional without exact exchange spreads such holes too far, and so can a hybrid on the same symmetric structure. A real crystal would probably trap them, on single anions or in bonds between two, and not be a magnetic metal."]}, "run_times": {"this_property": ["r²SCAN single point with electric field gradients, 2 runs (40 atoms, spin-polarised): 90 s (147 k-points) and 2.5 min (252 k-points) on 16 vCPUs (AMD EPYC)."]}}